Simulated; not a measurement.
{"material": "amorphous Ge₃₈As₃₂S₃₀", "family": "infrared chalcogenide glasses", "design": {"base": "Ge", "second": "S", "second_percent": 30, "third": "As", "third_percent": 32, "fourth": null, "fourth_percent": 0}, "nominal_atomic_percent": {"As": 32.0, "Ge": 38.0, "S": 30.0}, "method": "One cell of this glass, which learned potentials quenched from the melt and DFT then relaxed. One cell's values scatter about the glass's. The melts were cooled under a load, which was chosen to bring six trial glasses near their measured densities. So fast a quench leaves more disorder than a real glass has, and the composition may really crystallise or unmix. VASP then calculated the cells in r²SCAN+rVV10 at one k-point, without spin. A cell counts as relaxed if no force is over 0.15 eV/Å. A learned potential proposes how the ions follow a strain or a field, and directions in which it slides are pinned. That can leave one cell's modulus a fifth too high. The moduli are Voigt's averages, an upper bound. Neighbours are counted within 0.4 Å of the sum of their covalent radii but not across four-membered rings, and their means are over the atoms. The mean bond length averages each kind of bond's median. The formation energy is from the elements' crystals and molecules, whose runs had their own cutoff and k-meshes, with no correction. The electrons' responses are plain r²SCAN's. The spectrum is of independent electrons on a finer mesh, with the empty bands raised by HSE06's shift. Tauc's line is fitted where α is 100,000 to 400,000 per cm. The index is at 1550 nm, from that spectrum alone. The index leaves out the defects' absorption, below the Tauc gap or under 0.25 eV in r²SCAN. A nearly gapless cell's index can be a fifth from the others'.", "check_against_measurements": {"summary": "Against measurements on chalcogenide films and glasses, this method's mean error, and its root-mean-square error in a change, were: density 3% low and 4% (32 cases, and 1 with no value); Young's modulus 14% low and 20% (32 cases); index 7% high and 11% (18 cases); dielectric constant κ 4% high and 24% (8 cases, and 2 with no value); Tauc gap 22% low and 29% (27 cases). Over amorphous materials of all sorts, they were 1% high and 2% for 50 bond lengths, and 1% high and 13% for 53 coordination numbers. Between like materials the Tauc gap did no better than predicting no change. There were too few cases to judge dielectric constant κ. No formation energy or thermal conductivity was compared.", "properties": {"density": {"bar": "met", "least_change_taken_as_resolved": "10%"}, "Young's modulus": {"bar": "missed, with an error in a change of 20%, against a bar of 13% and 44% for predicting no change", "least_change_taken_as_resolved": "22%"}, "refractive index": {"bar": "missed, with an error in a change of 11%, against a bar of 3.5% and 22% for predicting no change", "least_change_taken_as_resolved": "13%"}, "mean bond length": {"bar": "missed, with an error in a change of 2.7% among films, against a bar of 2% and 22% for predicting no change", "least_change_taken_as_resolved": "4%"}, "mean coordination number": {"bar": "missed, with an error in a change of 13% (15% among films), against a bar of 10% and 69% for predicting no change", "least_change_taken_as_resolved": "17%"}}, "failed": {"Tauc gap, between like materials": "an error in a change of 29%, against a bar of 9% and 24% for predicting no change"}}, "atoms_in_the_cell": {"As": 32, "Ge": 38, "S": 30}, "density_g_per_cm3": 4.236, "youngs_modulus_gpa": 38.302, "mean_coordination": 3.06, "mean_bond_length_angstrom": 2.421, "formation_energy_ev_per_atom": -0.054, "bulk_modulus_gpa": 28.243, "shear_modulus_gpa": 15.032, "failures": [], "structure_from_the_learned_potential": {"cubic_cell_side_angstrom": 13.409, "positions_angstrom": {"As": [[5.849, 6.664, 1.331], [10.341, 11.441, 3.108], [9.373, 7.619, 10.343], [12.595, 3.406, 3.843], [11.431, 0.176, 3.567], [11.367, 9.053, 9.902], [8.644, 0.052, 6.479], [7.692, 10.396, 8.422], [8.492, 8.759, 2.332], [11.987, 8.086, 7.756], [4.004, 6.703, 8.682], [6.157, 8.277, 3.176], [10.887, 5.723, 10.682], [6.934, 6.376, 4.532], [1.696, 6.406, 8.023], [3.949, 11.184, 2.149], [0.924, 8.739, 8.25], [4.94, 12.303, 6.806], [11.954, 5.66, 8.393], [5.208, 10.55, 8.517], [8.155, 2.5, 6.521], [8.039, 10.096, 5.992], [7.314, 12.624, 3.706], [8.334, 6.602, 1.043], [0.791, 10.66, 2.258], [12.558, 7.372, 11.392], [3.436, 9.638, 0.283], [5.717, 2.487, 5.927], [11.123, 9.858, 4.91], [0.016, 3.642, 6.159], [7.942, 12.83, 8.758], [5.926, 10.997, 4.936]], "Ge": [[2.477, 11.824, 6.546], [2.438, 2.831, 5.56], [12.449, 5.742, 3.079], [6.969, 2.375, 12.943], [5.184, 4.502, 4.463], [9.279, 3.861, 12.619], [2.829, 3.491, 10.188], [3.093, 13.144, 0.834], [6.195, 1.35, 3.834], [9.81, 12.117, 12.263], [7.218, 7.811, 6.534], [1.678, 9.543, 6.048], [4.509, 3.751, 2.035], [12.48, 1.676, 7.529], [5.455, 0.39, 0.078], [4.91, 8.431, 7.217], [4.646, 5.222, 10.865], [0.994, 0.87, 9.016], [8.074, 2.945, 8.973], [4.749, 0.535, 9.908], [11.202, 1.15, 0.536], [1.546, 2.866, 3.126], [11.179, 0.016, 6.086], [7.401, 10.12, 0.606], [8.583, 6.573, 8.24], [0.37, 12.788, 3.392], [13.398, 7.722, 0.508], [10.454, 1.903, 9.516], [1.042, 6.114, 10.397], [0.975, 1.002, 11.664], [3.539, 10.979, 11.507], [6.228, 12.038, 1.597], [11.913, 10.717, 1.361], [0.054, 9.275, 4.166], [3.531, 8.348, 10.534], [9.413, 2.998, 3.423], [5.6, 8.642, 13.307], [8.913, 5.475, 3.196]], "S": [[11.886, 11.307, 6.512], [5.372, 4.013, 13.317], [10.641, 6.677, 4.024], [1.603, 0.008, 5.179], [4.261, 1.527, 2.721], [10.378, 3.284, 1.241], [2.757, 6.471, 11.868], [6.373, 2.259, 10.448], [5.553, 12.457, 11.63], [11.299, 8.642, 0.996], [10.975, 2.396, 11.719], [11.971, 11.749, 12.7], [3.567, 8.504, 5.405], [2.365, 4.243, 1.546], [9.967, 12.932, 9.965], [1.782, 12.272, 12.478], [1.676, 12.155, 8.615], [10.09, 5.188, 7.266], [3.242, 5.08, 5.347], [2.672, 2.284, 8.273], [7.168, 5.046, 9.08], [12.564, 5.601, 0.853], [5.777, 8.173, 11.137], [0.645, 3.939, 10.735], [9.066, 0.095, 0.366], [0.707, 7.184, 3.609], [1.143, 0.844, 1.765], [8.576, 10.314, 12.078], [7.348, 2.595, 2.366], [3.246, 1.714, 11.556]]}}, "structure_relaxed_by_dft": {"cubic_cell_side_angstrom": 13.387, "positions_angstrom": {"As": [[5.808, 6.661, 1.344], [10.352, 11.498, 3.049], [9.168, 7.365, 10.405], [12.682, 3.421, 3.926], [11.398, 0.259, 3.582], [11.141, 8.867, 9.92], [8.75, 13.386, 6.557], [7.511, 10.425, 8.582], [8.431, 8.738, 2.416], [11.83, 8.032, 7.718], [3.907, 6.719, 8.605], [6.104, 8.214, 3.244], [10.775, 5.524, 10.587], [7.02, 6.363, 4.587], [1.565, 6.534, 8.027], [3.965, 11.197, 2.201], [0.739, 8.838, 8.314], [4.859, 12.384, 6.801], [11.759, 5.572, 8.256], [5.038, 10.637, 8.529], [8.364, 2.468, 6.588], [7.979, 10.222, 6.162], [7.331, 12.545, 3.761], [8.3, 6.625, 1.071], [0.819, 10.687, 2.257], [12.381, 7.228, 11.404], [3.402, 9.659, 0.355], [5.911, 2.452, 5.993], [11.08, 9.897, 4.863], [0.201, 3.664, 6.194], [8.228, 12.839, 8.943], [5.889, 10.984, 5.025]], "Ge": [[2.414, 11.888, 6.517], [2.623, 2.756, 5.579], [12.483, 5.705, 3.085], [6.942, 2.351, 12.723], [5.326, 4.471, 4.549], [9.344, 3.654, 12.325], [2.877, 3.561, 10.188], [3.163, 13.182, 0.879], [6.273, 1.311, 3.886], [9.888, 11.878, 12.115], [7.119, 7.925, 6.537], [1.569, 9.615, 6.085], [4.636, 3.743, 2.098], [12.441, 1.839, 7.575], [5.516, 0.37, 0.059], [4.809, 8.489, 7.208], [4.608, 5.41, 10.822], [0.996, 0.969, 8.968], [8.131, 3.22, 9.059], [4.645, 0.583, 9.93], [11.198, 1.087, 0.366], [1.623, 2.906, 3.186], [11.271, 0.077, 6.111], [7.395, 10.089, 0.643], [8.292, 6.578, 8.232], [0.374, 12.842, 3.36], [13.379, 7.655, 0.603], [10.366, 1.614, 9.381], [0.954, 6.124, 10.401], [0.974, 1.065, 11.639], [3.528, 10.996, 11.531], [6.242, 12.013, 1.629], [11.925, 10.659, 1.346], [0.035, 9.305, 4.148], [3.39, 8.398, 10.48], [9.465, 2.897, 3.31], [5.559, 8.66, 13.318], [8.955, 5.428, 3.194]], "S": [[11.928, 11.299, 6.462], [5.427, 4.03, 13.327], [10.682, 6.674, 4.002], [1.574, 0.12, 5.171], [4.308, 1.534, 2.81], [10.348, 3.198, 1.092], [2.681, 6.499, 11.874], [6.273, 2.319, 10.382], [5.562, 12.412, 11.613], [11.269, 8.572, 1.088], [11.107, 2.239, 11.52], [12.038, 11.545, 12.628], [3.436, 8.516, 5.423], [2.493, 4.33, 1.651], [10.271, 12.258, 9.861], [1.856, 12.326, 12.527], [1.672, 12.215, 8.618], [9.864, 5.364, 7.13], [3.37, 5.04, 5.391], [2.797, 2.309, 8.28], [6.716, 5.003, 8.497], [12.573, 5.491, 0.871], [5.659, 8.26, 11.109], [0.643, 3.926, 10.631], [9.068, 0.022, 0.067], [0.738, 7.252, 3.438], [1.196, 0.945, 1.755], [8.558, 10.125, 12.099], [7.419, 2.449, 2.33], [3.222, 1.798, 11.622]]}}, "run_times": ["melt and quench on a learned NEP in LAMMPS, and an anneal on PET-MAD-S 1.6, 6 runs (100 atoms): 1,149 to 1,440 s each on 4 vCPUs (AMD EPYC).", "r²SCAN+rVV10 relaxation in VASP, 6 runs (100 atoms): 697 to 1,115 s each on 16 vCPUs (AMD EPYC, Intel Xeon).", "r²SCAN response to a field in VASP, 3 runs (100 atoms): 2,034 to 5,956 s each on 16 vCPUs (AMD EPYC, Intel Xeon).", "r²SCAN+rVV10 force constants in VASP, 3 runs (100 atoms): 441 to 682 s each on 16 vCPUs (AMD EPYC).", "r²SCAN+rVV10 elastic constants in VASP, 6 runs (100 atoms): 601 to 1,083 s each on 16 vCPUs (AMD EPYC, Intel Xeon).", "HSE06 levels in VASP, 4 runs (100 atoms): 156 to 202 s each on 16 vCPUs (AMD EPYC, Intel Xeon).", "r²SCAN optical spectrum in VASP, 4 runs (100 atoms): 513 to 883 s each on 16 vCPUs (AMD EPYC).", "r²SCAN response to a field in VASP, with no result: 119 s on 16 vCPUs (AMD EPYC)."]}